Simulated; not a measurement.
{"formula": "WCoNi2", "space_group": "I-4m2", "property": "orbital make-up of the electronic states", "method": {"name": "r²SCAN, with Löwdin's projections of the states", "program": "our DFT code", "known_error": "In our tests on 61 crystals, our DFT code and VASP agreed within 0.05 eV on a centre and 1 point on a share nine times in ten, but another choice of orbitals often changes a share by 10 to 60% of itself, and typically moves a centre by 0.1 eV, or by 0.3 for an early metal's d and 0.7 for a metal's p."}, "notes": ["Our DFT code projects the states on free atoms' orbitals, made orthogonal by Löwdin's method, and our own script averages over energy, so counts and shares are approximate.", "A shell's centre is the mean energy of the middle 80% of its filled states, over all its element's atoms, and its marks are the means around their 10% and 90% points. Its count includes its share of the bonds, so a formally empty shell has one too.", "Energies are from the Fermi level, and states are counted down to −12 eV, or −17 for W 5d. A shell may have gaps between its marks, so its centre is a mean and needn't be a level. Weight in a distant band can pull a mark far out, and the centre too.", "Densities of states are of both spins, and are converged to about 5%, except beside narrow peaks and in dips. Those at the Fermi level are averaged over about 0.1 eV, so beside a steep edge they take in its tail.", "The rest of the states lies in shells that aren't named, such as most elements' outer s, or in no orbital, as between the atoms. Most metals' empty p shells aren't projected on, so their neighbours' counts and shares take in part of that weight.", "These states are calculated without spin–orbit coupling, which would split W 5d.", "The remaining notes are on the crystal's structure and ground state.", "r²SCAN puts the magnetic metals Cr, Fe and Co too low in energy beside many of their compounds, so one that has been made can seem unstable, most of all where that element is among its competing phases.", "r²SCAN can give a metal moments that are too large, or that the real one lacks, and can choose the wrong order."], "structure": {"cell": {"a": 3.594, "c": 7.171}, "sites": [["W", "2a", 0, 0, 0], ["Co", "2c", 0, 0.5, 0.25], ["Ni", "2b", 0, 0, 0.5], ["Ni", "2d", 0, 0.5, 0.75]], "relaxed_in": "r²SCAN", "starting_structure": "a calculated one from the Alexandria database"}, "values": {"filled_shells": {"W 5d": {"electrons_per_atom": 5.1, "centre_eV": -3.54, "lower_mark_eV": -5.5, "upper_mark_eV": -0.9}, "Co 3d": {"electrons_per_atom": 7.8, "centre_eV": -2.26, "lower_mark_eV": -4.5, "upper_mark_eV": -0.6}, "Ni 3d": {"electrons_per_atom": 8.8, "centre_eV": -2.39, "lower_mark_eV": -4.4, "upper_mark_eV": -0.8}}, "states_at_the_fermi_level_per_eV_per_atom": 0.61, "mean_states_per_eV_per_atom_in_ranges_from_the_fermi_level": {"−1.5 to 0 eV": 1.34, "−0.3 to 0 eV": 0.67, "0 to 0.3 eV": 0.53, "0 to 1.5 eV": 0.74}, "shares_at_the_fermi_level_percent": {"Ni 3d": 37, "Co 3d": 27, "W 5d": 25, "the rest": 12}, "states_at_the_fermi_level_per_eV_per_atom_of_its_element": {"W 5d": 0.6, "Co 3d": 0.65, "Ni 3d": 0.44}}, "ground_state": {"method": "r²SCAN", "program": "our DFT code", "energy_above_hull_meV_per_atom": 61, "magnetic_order": "antiferromagnetic"}, "notes_on_the_results": {"notes": ["Within 1.5 eV of the Fermi level the density of states, per eV and atom and averaged over about 0.1 eV, is highest (2.38) at the lower end of that range. Within 1.5 eV of the Fermi level it is lowest (0.47) at +0.35 eV."]}, "run_times": {"this_property": ["Our DFT code, r²SCAN single point with density of states (8 atoms, 500 k-points, 2,916-point k-mesh for the density of states, spin-polarised): 72 s on 16 vCPUs (AMD EPYC)."]}}